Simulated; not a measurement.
{"title": "A matched pair for the selective deposition of Ru: Ru(tmm)(CO)₃, with SiMe₃(NMe₂) as the inhibitor, on Ru(0001) and on H-terminated SiC", "precursor": "Ru(tmm)(CO)₃ [tricarbonyl(trimethylenemethane)ruthenium]", "inhibitor": "SiMe₃(NMe₂) [(dimethylamino)trimethylsilane]", "co-reactant": "H₂ [hydrogen]", "series": ["Selective deposition: Ru(tmm)(CO)₃ [tricarbonyl(trimethylenemethane)ruthenium], after SiMe₃(NMe₂) [(dimethylamino)trimethylsilane], on two surfaces. The first is bare Ru(0001), and the second is each member in turn"], "method": "Plane-wave PAW DFT, on periodic slabs. Learned potentials quenched any glass and proposed the poses and paths, and r²SCAN+rVV10 refined the lowest, so it gives the structures, bond lengths and charges. The other functionals' energies are single points on those structures, with hybrids only where the slab has a gap. A lower pose or path may exist, and only a few sorts of first reaction were searched. On a layer those were up to three sorts at what is left of the surface, and one attack on the inhibitor.", "known_errors": "Such calculations failed our test of whether they predict a measured selectivity. A kinetic rule, which we fixed beforehand, turned their energies into a call of growth on one surface, on the other, or with no selectivity. It was right for 22 of 50 published cases (44%), where always saying “no selectivity” is right for 25. Of the 25 selective cases it got 6 and had 3 backwards, and it called 9 of the other 25 selective. Where all the functionals agreed it was right for 19 of 38. On 24 further cases it got 11, as does that same guess. This tests the slabs, the energies and that rule together, and says nothing of any one energy's accuracy. The simpler comparisons of rates that are given here weren't tested themselves, and neither they nor the methods' agreement should be read as a forecast of whether or where a film grows. Each surface is one small, ideal patch, which is taken to stay as it is. A rate is that of the most reactive site that was found, however scarce, so a face with few such sites can seem as reactive as one with many. Steps, grain boundaries, dirt, later reactions, the precursor's decomposition in the gas and the growth of nuclei are left out, so a ratio of first steps' rates isn't a film's selectivity. This method's transition states missed our check against measurements: r²SCAN+rVV10 put 18 of 19, mostly of small molecules on silicon and metals, lower against the gas than experiments do, and was off by 0.38 eV on average (76% of their mean size, or 3.7 decades in a rate at 250 °C), and rev-vdW-DF2 by 0.30 eV (59%). A second check judged r²SCAN+rVV10's mean errors by pass marks that we fixed beforehand. Its measurements are mostly of small molecules, and its desorptions mostly of weakly bound ones, near 200 K. The 55 free-energy barriers to desorption from metals were 22% off, mostly too high, which passes, but is no better than guessing one value for all (rev-vdW-DF2 was 30% off, mostly too low, and misses). Without Au and Ag r²SCAN+rVV10's error is 32%, which would miss. The 31 on bare oxides and graphite were 18% off, which passes (rev-vdW-DF2 was 29% off, and misses). The 20 prefactors of desorption were 1.5 decades off, mostly too high, which only just passes, but is no better than guessing one value for all. The 16 free-energy barriers to a first reaction on metals were 26% off, mostly too low, which misses (rev-vdW-DF2 was 26% off, mostly too low, and misses). The 14 free-energy barriers to a layer's decomposition on metals were 51% off, mostly too high, which misses, and is no better than guessing one value for all (rev-vdW-DF2 was 50% off, and misses). The worst was four times too high, in a perfect layer that left its fragments no free site, and 3 more layers gave no value. The 10 chances that a precursor reacts at a collision were 4.2 decades off, too high in 8, which misses, and is no better than guessing one value for all (rev-vdW-DF2 was 4.0 decades off, too high in 8, and misses). About half of those references are our estimates from the dose that saturates a face, whereas the calculation is for its best site. The 12 chances that H₂ or CH₄ reacts at a collision with a metal were 1.6 decades off, too high in 12, which passes (rev-vdW-DF2 was 1.0 decades off, too high in 10, and passes). The 43 full layers' densities were 27% off, which misses. On metals the outcome was right for 42 of 43 molecules that react on heating, and 18 of 27 that leave whole, which misses. Another 5 of its slowest cases hadn't ended. No rate was checked for a precursor of Mo, Ru or Hf, on a native oxide, or for any precursor on a layer.", "definitions": "Energies are electronic ones, in eV, with no zero-point term. A binding energy, a top and a reaction energy count from the surface and the molecule apart, and are negative where they lie lower. A reaction's top is its highest saddle, or what stands in for one, and its products may lie higher still. Its barrier is that top above the whole molecule's bound state, as it's given. No barrier was searched between that state and the gas or a path's start, so the desorption barrier is taken as the binding's size. A reaction's values are those of the site where its path was followed, and its product may lie lower at another. A table of the fastest reaction's rates takes each method's own fastest at each temperature. But on a layer each reaction's way in from the gas was followed too, and gives the top where it's the harder step. A layer's loss counts from the intact layer, with any co-reactant apart. It's that of one of the better-held molecules, so a weaker one may go sooner, and the last ones later. A method that has no value for it is given r²SCAN+rVV10's in the fates. Those and the uptakes are a freshly dosed layer's, before any co-reactant. A star marks what is bound to the surface, and ·H a molecule or ligand that has taken up a hydrogen.", "rates": {"about": "Rates are by transition-state theory, from each named method's energies on r²SCAN+rVV10's structures, with a value for each temperature. The spread is the range of the methods' logarithms. rev-vdW-DF2 and optB88-vdW are close kin, so their agreement shows little. Gases are ideal, with their translation, rigid rotation, symmetry number and spin. Calculated vibrations are r²SCAN+rVV10's harmonic ones, of the whole molecule and of the surface's light atoms that it engages. A small imaginary one counts as real, and any under 50 cm⁻¹ is raised to that. Estimated vibrations come from a rule of ours, which turns a gas's rigid motions into soft vibrations and is fitted to calculated ones, so their prefactors are only typical ones. On 919 calculated states, most of them outside that fit, it misses the free energy's thermal part by 12% on average (about 13-fold in a rate at 280 °C), and by far more with bulky ligands, so it's shifted to match a like calculated state where there is one. For a bulky precursor that is bonded or reacting on an insulator's layer, that shift instead comes from fits of ours to how tightly its structure is held, made on about 4,000 calculated states. With each face left out in turn, they miss those states' thermal part by 5% on average (about threefold in a rate at 250 °C). They're less sure in the most crowded states, and at a top that is no saddle. On a conductor's layer the same fits are used, and are less sure, since they were made on insulators. They're corrected there by half of their mean miss on the clean face, for that precursor or else for others. Every site is taken to cover 0.2 nm², to match the calculated one, to ignore its neighbours and to trap each molecule that strikes it while it's empty. Desorption follows from that by detailed balance. “At once” marks a constant over kT/h, about 10¹³ s⁻¹, where this theory fails and no spread is given. A reaction's rate is how fast an unreacted site is converted for good, if that were its only reaction. A product can fall back until its by-product leaves, or until a further step uses it up, which is assumed to take a second. Only the time that a site spends unreacted is counted, unless a reaction's note says otherwise, so a rate can exceed that step's. A layer's group that leaves as a molecule counts as lost only once it's in the gas. An H atom that splits off an arriving molecule on a metal is assumed not to return. The rate includes the wait for a molecule, so it can't exceed the collisions, and methods that all reach that limit may still differ on the barrier. Tunnelling, other conformers and a weakly bound molecule's free gliding are left out, so the spread isn't the whole error. These are single steps on an ideal face, and not rates of growth.", "celsius": [150, 250, 350], "pressures_Pa": {"precursor": 10, "inhibitor": 100, "co-reactant": 100}}, "surfaces": {"Ru(0001)": {"is": "bare Ru(0001)", "work_function_eV": {"r²SCAN+rVV10": 5.15}}, "H-terminated SiC": {"is": "4H-SiC(0001), with one H on each top Si atom", "note": "It ends on a hexagonally stacked bilayer, which is one of this polytype's two sorts of terrace.", "slab's_band_edges_from_the_vacuum_eV": {"r²SCAN+rVV10": {"highest_filled": -6.14, "lowest_empty": -3.3}, "HSE06-D3(BJ)": {"highest_filled": -6.51, "lowest_empty": -3.08}}}}, "precursor_on_the_clean_surfaces": {"Ru(0001)": {"cell": "1.01 nm², 64 atoms before the gas, 3×3 k-points and 540 eV", "doubts": ["Some of these results are doubtful; see the notes after them."], "whole_molecule": {"held_by": "10 bonds between its C and the face's Ru, 3 bonds between its Ru and the face's Ru and 1 bond between its O and the face's Ru", "shortest_distances_Å": {"its C to the face's Ru": 2.0, "its Ru to the face's Ru": 2.66, "its O to the face's Ru": 2.19}, "its_most_stretched_bond": "Ru–C, by 61%", "bader_charge_of_the_bound_molecule_e": -1.39, "binding_energy_eV": {"r²SCAN+rVV10": -4.17, "rev-vdW-DF2": -3.54, "optB88-vdW": -3.2, "spread": "0.97 eV (23%)"}, "vibrations": "calculated", "desorption": {"log10_prefactor_per_second_at_250_C": 18.9, "log10_rate_constant_per_second": {"r²SCAN+rVV10": [-32.3, -22.5, -15.8], "rev-vdW-DF2": [-24.7, -16.3, -10.7], "optB88-vdW": [-20.7, -13.1, -8.0], "spread": [11.6, 9.4, 7.8]}}}, "fastest_reaction_by_r²SCAN+rVV10_at_250_C": {"equation": "Ru(tmm)(CO)₃ → C₇H₅O₃Ru* + H*, by C–H scission", "doubts": ["Its top is the highest structure on the lowest way through all that DFT's search calculated, and may be no true saddle.", "Some of these results are doubtful; see the notes after them."], "sort": "scission of one of its C–H bonds", "lengths_at_its_top_Å": {"C–H, parting": 1.57}, "bader_charge_of_the_gas's_atoms_at_its_end_e": -1.74, "reaction_energy_eV": {"r²SCAN+rVV10": -4.55, "rev-vdW-DF2": -3.88, "optB88-vdW": -3.49, "spread": "1.06 eV (23%)"}, "vibrations": "calculated", "log10_prefactor_per_second_at_250_C": 13.1, "notes_on_the_results": {"doubts": ["An approximate top stands in for its transition state, so its rate is rough."]}}, "other_reactions": [{"equation": "Ru(tmm)(CO)₃ → Ru(tmm)(CO)₂* + CO*", "doubts": ["Some of these results are doubtful; see the notes after them."], "r²SCAN+rVV10": {"reaction_energy_eV": -4.26}, "notes_on_the_results": {"doubts": ["At 250 °C its product mostly falls back.", "Its top has no imaginary vibration among the atoms that were moved, so it's very flat, or needs more of the face to move.", "Its reaction energy is that of a lower form of the product, to which no way was calculated."]}}], "notes_on_the_results": {"doubts": ["The bound molecule has a bond far longer than in the gas (Ru–C, by 61%), so it's only loosely called whole. Its binding, and the barriers that count from it, are those of a molecule that has already opened or partly come apart."]}}, "H-terminated SiC": {"cell": "0.98 nm², 120 atoms before the gas, 1×1 k-points and 540 eV", "whole_molecule": {"held_by": "no bond or hydrogen bond, going by distances", "shortest_distances_Å": {"its O to the face's H": 2.75}, "bader_charge_of_the_bound_molecule_e": -0.02, "binding_energy_eV": {"r²SCAN+rVV10": -0.34, "rev-vdW-DF2": -0.31, "optB88-vdW": -0.46, "HSE06-D3(BJ)": -0.45, "ωB97M-V": -0.42, "spread": "0.15 eV (44%)"}, "vibrations": "calculated", "desorption": {"log10_rate_constant_per_second": {"r²SCAN+rVV10": ["at once", "at once", "at once"], "rev-vdW-DF2": ["at once", "at once", "at once"], "optB88-vdW": [12.6, "at once", "at once"], "HSE06-D3(BJ)": [12.6, "at once", "at once"], "ωB97M-V": ["at once", "at once", "at once"]}}}, "fastest_reaction_by_r²SCAN+rVV10_at_250_C": {"equation": "Ru(tmm)(CO)₃ → Ru(tmm)(CO)₂* + CO", "sort": "loss of its CO to the gas", "lengths_at_its_top_Å": {"Ru–C, parting": 3.22}, "reaction_energy_with_the_by_product_in_the_gas_eV": {"r²SCAN+rVV10": 1.19, "rev-vdW-DF2": 1.18, "optB88-vdW": 0.98, "HSE06-D3(BJ)": 0.92, "ωB97M-V": 0.81, "spread": "0.38 eV (32%)"}, "desorption_barrier_of_the_by_product_eV": {"r²SCAN+rVV10": 0.13, "rev-vdW-DF2": 0.14, "optB88-vdW": 0.2, "HSE06-D3(BJ)": 0.17, "ωB97M-V": 0.15, "spread": "0.07 eV (54%)"}, "vibrations": "calculated", "log10_prefactor_per_second_at_250_C": 14.1}, "other_reactions": [{"equation": "Si–H* + Ru(tmm)(CO)₃ → Si–Ru(CO)₃(tmm·H)*", "r²SCAN+rVV10": {"reaction_energy_eV": -0.01}}]}}, "inhibitor_on_the_clean_surfaces": {"Ru(0001)": {"cell": "1.01 nm², 64 atoms before the gas, 3×3 k-points and 510 eV", "whole_molecule": {"held_by": "1 bond between its N and the face's Ru", "shortest_distances_Å": {"its N to the face's Ru": 2.35}, "its_most_stretched_bond": "Si–N, by 5%", "bader_charge_of_the_bound_molecule_e": 0.03, "binding_energy_eV": {"r²SCAN+rVV10": -1.45, "rev-vdW-DF2": -1.1, "optB88-vdW": -1.15, "spread": "0.35 eV (24%)"}, "vibrations": "calculated", "desorption": {"log10_prefactor_per_second_at_250_C": 18.7, "log10_rate_constant_per_second": {"r²SCAN+rVV10": [1.7, 5.0, 7.2], "rev-vdW-DF2": [5.9, 8.4, 10.0], "optB88-vdW": [5.3, 7.9, 9.6], "spread": [4.2, 3.4, 2.8]}}}, "fastest_reaction_by_r²SCAN+rVV10_at_250_C": {"equation": "SiMe₃(NMe₂) → C₅H₁₄NSi* + H*, by C–H scission", "doubts": ["Some of these results are doubtful; see the notes after them."], "sort": "scission of one of its C–H bonds", "lengths_at_its_top_Å": {"C–H, parting": 1.45}, "bader_charge_of_the_gas's_atoms_at_its_end_e": -0.6, "reaction_energy_eV": {"r²SCAN+rVV10": -2.25, "rev-vdW-DF2": -1.81, "optB88-vdW": -1.68, "spread": "0.57 eV (25%)"}, "vibrations": "calculated", "log10_prefactor_per_second_at_250_C": 12.0, "notes_on_the_results": {"doubts": ["Its reaction energy is that of a lower form of the product, to which no way was calculated."]}}, "other_reactions": [{"equation": "SiMe₃(NMe₂) → SiMe₃* + NMe₂*", "doubts": ["Some of these results are doubtful; see the notes after them."], "r²SCAN+rVV10": {"reaction_energy_eV": -2.14}, "notes_on_the_results": {"doubts": ["No path was found.", "On its path the molecule comes near its periodic image, so the values include that contact.", "Its reaction energy is that of a lower form of the product, to which no way was calculated."]}}]}, "H-terminated SiC": {"cell": "0.98 nm², 120 atoms before the gas, 1×1 k-points and 510 eV", "whole_molecule": {"held_by": "no bond or hydrogen bond, going by distances", "shortest_distances_Å": {"its N to the face's H": 2.72}, "bader_charge_of_the_bound_molecule_e": -0.01, "binding_energy_eV": {"r²SCAN+rVV10": -0.41, "rev-vdW-DF2": -0.41, "optB88-vdW": -0.58, "HSE06-D3(BJ)": -0.56, "ωB97M-V": -0.52, "spread": "0.17 eV (41%)"}, "vibrations": "calculated", "desorption": {"log10_rate_constant_per_second": {"r²SCAN+rVV10": [12.9, "at once", "at once"], "rev-vdW-DF2": [12.8, "at once", "at once"], "optB88-vdW": [10.9, 12.0, 12.7], "HSE06-D3(BJ)": [11.2, 12.2, 12.9], "ωB97M-V": [11.5, 12.5, "at once"], "spread": [2.0, null, null]}}}, "fastest_reaction_by_r²SCAN+rVV10_at_250_C": {"equation": "Si–H* + SiMe₃(NMe₂) → Si–SiMe₃* + HNMe₂", "sort": "exchange of its NMe₂ with the face's Si–H", "lengths_at_its_top_Å": {"Si–H, parting": 3.04, "H–N, forming": 1.02, "Si–Si, forming": 3.15}, "reaction_energy_with_the_by_product_in_the_gas_eV": {"r²SCAN+rVV10": 0.83, "rev-vdW-DF2": 0.76, "optB88-vdW": 0.73, "HSE06-D3(BJ)": 0.52, "ωB97M-V": 0.78, "spread": "0.31 eV (37%)"}, "desorption_barrier_of_the_by_product_eV": {"r²SCAN+rVV10": 0.3, "rev-vdW-DF2": 0.29, "optB88-vdW": 0.4, "HSE06-D3(BJ)": 0.35, "ωB97M-V": 0.35, "spread": "0.11 eV (37%)"}, "vibrations": "calculated", "log10_prefactor_per_second_at_250_C": 9.9}, "other_reactions": [{"equation": "Si–H* + SiMe₃(NMe₂) → Si–NMe₂* + SiHMe₃", "r²SCAN+rVV10": {"reaction_energy_with_the_by_product_in_the_gas_eV": 0.35}}]}}, "inhibitor_layers": {"Ru(0001)": {"form": "a layer of SiC₅H₁₄N from SiMe₃(NMe₂), held by C–Ru and N–Ru bonds (SiMe₃(NMe₂) → SiC₅H₁₄N* + ½ H₂)", "molecules_in_the_cell": 3, "molecules_per_nm2": 1.9, "height_Å": 5.4, "bonds_to_the_face": {"C–Ru": {"for_each_molecule": 3.0, "mean_Å": 2.33}, "N–Ru": {"for_each_molecule": 1.0, "mean_Å": 2.34}}, "share_of_the_face_hidden_from_above": 0.8, "widest_opening_from_above_Å": 1.8, "widest_opening_with_one_missing_Å": 7.6, "energy_of_adding_the_first_eV": {"r²SCAN+rVV10": -1.65, "rev-vdW-DF2": -1.35, "optB88-vdW": -1.29, "spread": "0.36 eV (22%)"}, "loss_by_heat": {"equation": "C₅H₁₄NSi* → CH₂* + C₄H₁₂NSi*", "doubts": ["Only the scission of one of each molecule's Si–C bonds was searched. Its other bonds may part far sooner.", "Some of these results are doubtful; see the notes after them."], "reaction_energy_eV": {"r²SCAN+rVV10": -0.73, "rev-vdW-DF2": -0.68, "optB88-vdW": -0.59, "spread": "0.14 eV (19%)"}, "vibrations": "calculated and estimated", "log10_rate_of_crossing_its_top_per_molecule_per_second": {"r²SCAN+rVV10": [10.1, 10.6, 11.0], "rev-vdW-DF2": [10.3, 10.8, 11.1], "optB88-vdW": [9.4, 10.1, 10.5], "spread": [0.9, 0.7, 0.6]}, "notes_on_the_results": {"doubts": ["By r²SCAN+rVV10 at 250 °C its product mostly falls back, so its rate of crossing is an upper limit on its decomposing by this path.", "Another proposed path, which might be lower, came to nothing in DFT.", "In C₅H₁₄NSi* → CH₂* + C₄H₁₂NSi* nothing was followed to the gas. Its products were reached by no joined path, and may still lie far above their lowest places. So the molecule may decompose nearly as fast as it crosses that top.", "Its reaction energy is that of a lower form of the product, to which no way was calculated."]}}, "loss_by_H₂": {"equation": "C₅H₁₄NSi* + H₂ → SiMe₃(NMe₂) + H*", "doubts": ["Some of these results are doubtful; see the notes after them."], "reaction_energy_with_the_by_product_in_the_gas_eV": {"r²SCAN+rVV10": 0.61, "rev-vdW-DF2": 0.45, "optB88-vdW": 0.54, "spread": "0.16 eV (26%)"}, "vibrations": "calculated", "log10_rate_per_molecule_per_second": {"r²SCAN+rVV10": [-1.6, 2.5, 4.5], "rev-vdW-DF2": [1.6, 3.6, 3.9], "optB88-vdW": [2.0, 3.4, 3.5], "spread": [3.6, 1.1, 1.0]}, "notes_on_the_results": {"doubts": ["Its path passes through a minimum at -1.14 eV in r²SCAN+rVV10, and its rate includes the wait there, with another state's vibrations standing in for that minimum's.", "This is of H₂'s binding. The face has rearranged under the bound molecule, in that 2 of its Ru–C and 1 of its Ru–H bonds parted. The binding includes that, and no barrier to it was searched for.", "This is of H₂'s binding. The bound molecule has a bond far longer than in the gas (H–H, by 31%), so it's only loosely called whole.", "The layer is crowded, in that its weakest molecule gains 0.4 eV less than a lone one in r²SCAN+rVV10. Any one molecule's loss can relieve that, so a fast loss may only thin the layer."]}}}, "H-terminated SiC": {"no_layer": "No layer was built, since by r²SCAN+rVV10 the whole molecule leaves within a second even at 100 °C, and no reaction that was found would leave a lasting product within an hour at 1 kPa and up to 400 °C."}}, "precursor_on_a_full_layer": {"Ru(0001)": {"note": "These take the layer as given, though r²SCAN+rVV10 doesn't show it to stay at 150 or 250 or 350 °C.", "cell": "1.57 nm², with 163 atoms in the slab and its layer, 2×2 k-points and a cutoff of 540 eV", "not_searched": ["No attack on the inhibitor was searched, since none of the usual sorts suits it and this precursor."], "whole_molecule": {"held_by": "no bond or hydrogen bond, going by distances", "shortest_distances_Å": {"its O to an inhibitor's H": 2.4}, "height_of_its_Ru_above_the_undisturbed_layer's_highest_heavy_atom_Å": 2.3, "bader_charge_of_the_bound_molecule_e": -0.02, "binding_energy_eV": {"r²SCAN+rVV10": -0.45, "rev-vdW-DF2": -0.33, "optB88-vdW": -0.55, "spread": "0.22 eV (49%)"}, "vibrations": "estimated", "desorption": {"log10_rate_constant_per_second": {"r²SCAN+rVV10": ["at once", "at once", "at once"], "rev-vdW-DF2": ["at once", "at once", "at once"], "optB88-vdW": [12.3, "at once", "at once"]}}}, "notes_on_the_results": {"doubts": ["The whole precursor binds more strongly once it has entered between the inhibitors, which is listed as a reaction."]}}}, "precursor_on_a_layer_with_one_molecule_missing": {"Ru(0001)": {"note": "These take the layer as given, though r²SCAN+rVV10 doesn't show it to stay at 150 or 250 or 350 °C.", "cell": "1.57 nm², with 142 atoms in the slab and its layer, 2×2 k-points and a cutoff of 540 eV", "not_searched": ["No further reaction was searched, since in the learned potential the precursor reacts freely with the face itself."], "whole_molecule": {"held_by": "bonding of its C to the face's Ru, bonding of its Ru to the face's Ru and bonding of its O to the face's Ru", "shortest_distances_Å": {"its Ru to the face's Ru": 2.62, "its C to the face's Ru": 1.95}, "height_of_its_Ru_above_the_undisturbed_layer's_highest_heavy_atom_Å": -2.3, "bader_charge_of_the_bound_molecule_e": -1.38, "binding_energy_eV": {"r²SCAN+rVV10": -3.9, "rev-vdW-DF2": -3.33, "optB88-vdW": -3.19, "spread": "0.71 eV (18%)"}, "vibrations": "estimated", "desorption": {"log10_prefactor_per_second_at_250_C": 19.0, "log10_rate_constant_per_second": {"r²SCAN+rVV10": [-27.3, -18.4, -12.4], "rev-vdW-DF2": [-20.4, -12.9, -7.8], "optB88-vdW": [-18.8, -11.6, -6.7], "spread": [8.5, 6.8, 5.7]}}}, "fastest_reaction_by_r²SCAN+rVV10_at_250_C": {"equation": "Ru(tmm)(CO)₃ → Ru(tmm)(CO)₂* + CO*", "doubts": ["Some of these results are doubtful; see the notes after them."], "sort": "scission of its Ru–CO bond", "reaction_energy_eV": {"r²SCAN+rVV10": -3.65, "rev-vdW-DF2": -2.98, "optB88-vdW": -2.99, "spread": "0.67 eV (18%)"}, "vibrations": "estimated", "notes_on_the_results": {"doubts": ["Its energy rises all the way to its products, with no transition state. By r²SCAN+rVV10 at 250 °C its product mostly falls back, so its rate rests on the assumed further step, and would be higher if that is quicker, as when its parts move apart on the metal or one of them desorbs."]}}}}, "comparison": {"about": "These are calculated steps on ideal slabs, and no forecast of whether or where a film grows, even where the methods agree. A rule that we built on such steps called 22 of 50 published cases of selective deposition rightly (44%), where always saying “no selectivity” gets 25. What follows comes from the same states as the rates above. The precursor's uptake is how often an empty site gains it for at least a second. Where the bound molecule stays that long, every collision is assumed to count, less any that a calculated saddle before that state turns back. Otherwise it's the collisions times the chance of its likeliest reaction that leaves its central atom there. It has a range where a product can fall back or carry that atom off, or where the whole molecule, if it ignored its neighbours, would fill most sites but leaves within a second, as the further step that uses that state up takes a second or no time. Where r²SCAN+rVV10 has a by-product leave within that second, its calculated exit is the further step, and gives no range. By our own criterion the inhibitor stays where a lone molecule takes the layer's form within 100 s at 100 Pa, and then can't return to the gas within a second. A form that loses an H to a metal, or an acidic one to a bare metallic nitride's N or a metal's adsorbed O (whose hop to the metal is assumed), stays instead unless it's over 0.2 eV uphill in free energy, with that H adsorbed or gone as H₂ at 0.1 Pa, and always where we lack the H's energy. The layer is then taken to be complete, unless heat removes one of its molecules, or takes one over the top of a scission on a metal (other than a β hydrogen's), within a second, which may only thin it, and the precursor then has no rate. Nor has it where a form that wouldn't last crosses such a top, or loses one of two fragments other than H, sooner than it returns to the gas. Otherwise, where no form stays the surface is taken to be clean, though a few molecules may still break there, and where only another form does, whose layer wasn't calculated, the precursor has no rate. A layer is full by our own cut-off on what a further molecule gains, and a missing molecule's site is as it was before the inhibitor came. Further bonds, cross-links and reactions of a molecule's leftover ligands are left out, and only a few sorts of loss were searched. A form that has given off a by-product is assumed not to return, though on a hydroxylated oxide it might, by taking a neighbouring OH's proton.", "the_inhibitor's_fate": {"Ru(0001)": {"note": "These leave out a possible way of decomposing, which wasn't searched.", "r²SCAN+rVV10": ["thins or decomposes", "thins or decomposes", "thins or decomposes"], "rev-vdW-DF2": ["thins or decomposes", "thins or decomposes", "thins or decomposes"], "optB88-vdW": ["thins or decomposes", "thins or decomposes", "thins or decomposes"]}, "H-terminated SiC": {"r²SCAN+rVV10": ["reacts too slowly to stay", "reacts too slowly to stay", "reacts too slowly to stay"], "rev-vdW-DF2": ["reacts too slowly to stay", "reacts too slowly to stay", "reacts too slowly to stay"], "optB88-vdW": ["reacts too slowly to stay", "reacts too slowly to stay", "reacts too slowly to stay"], "HSE06-D3(BJ)": ["reacts too slowly to stay", "reacts too slowly to stay", "reacts too slowly to stay"], "ωB97M-V": ["reacts too slowly to stay", "reacts too slowly to stay", "reacts too slowly to stay"]}}, "log10_of_the_precursor's_uptake_on_Ru(0001)_over_that_on_H-terminated SiC": {"without the inhibitor": {"r²SCAN+rVV10": [22.9, 19.1, 16.4], "rev-vdW-DF2": [22.7, 18.9, 16.2], "optB88-vdW": [19.6, 16.4, 14.2], "spread": [3.3, 2.7, 2.2]}}, "at_250_C": {"the inhibitor": "By r²SCAN+rVV10, on Ru(0001) the inhibitor thins or decomposes, and on H-terminated SiC it reacts too slowly to stay. On Ru(0001) heat breaks up a better-held molecule of the layer in very roughly 10^-11 s (C₅H₁₄NSi* → CH₂* + C₄H₁₂NSi*, -0.7 eV), though its fragments may rejoin. What that leaves can differ from the calculated gap. On Ru(0001) H₂ removes a better-held molecule of the layer in about 10^-3 s (C₅H₁₄NSi* + H₂ → SiMe₃(NMe₂) + H*, +0.6 eV), which may only thin it, as it's crowded. What that leaves can differ from the calculated gap.", "without the inhibitor": "By r²SCAN+rVV10, on Ru(0001) the precursor binds by 4.2 eV and stays, and is assumed to be taken up at every collision, which is an upper limit, as any barrier on its way in is left out. On Ru(0001) its bound state already has a bond far longer than in the gas, and so is partly reacted. On H-terminated SiC the precursor is taken up by reacting (Ru(tmm)(CO)₃ → Ru(tmm)(CO)₂* + CO), at under 10^-10 s⁻¹. Its calculated uptake is at least tenfold faster on Ru(0001) by all 3 methods."}}}